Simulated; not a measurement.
{"formula": "MgZrPd2Zn2", "space_group": "P-3m1", "property": "Bader charges", "method": {"name": "r²SCAN, with Bader's analysis of the density", "program": "our DFT code", "known_error": "In our tests on over 100 crystals, our DFT code's and VASP's mean charges of an element differed by 0.01 e in the median, and by about 0.3 e at most, in perchlorates, where our DFT code's match a calculation with all the electrons."}, "notes": ["A Bader charge is not an oxidation state: in a salt it's usually smaller, and in an alloy it also counts how the atoms share the space.", "Our own script averages the atoms' charges, and gives any maximum of the density on a bond between two like atoms of a non-metal or metalloid to those atoms.", "Electrons between the atoms, as in an electride, count as an atom's unless the density has a maximum there."], "structure": {"cell": {"a": 4.376, "c": 5.994}, "sites": [["Mg", "1a", 0, 0, 0], ["Zr", "1b", 0, 0, 0.5], ["Pd", "2d", "1/3", "2/3", 0.2368], ["Zn", "2d", "1/3", "2/3", 0.7608]], "relaxed_in": "r²SCAN", "starting_structure": "a calculated one from the Alexandria database"}, "values": {"mean_charges_e": {"Mg": 1.57, "Zr": 1.55, "Pd": -1.36, "Zn": -0.21}, "mean_basin_volumes_Å3": {"Mg": 5.8, "Zr": 15.2, "Pd": 23.3, "Zn": 15.9}}, "ground_state": {"method": "r²SCAN", "program": "our DFT code", "energy_above_hull_meV_per_atom": 97, "magnetic_order": "none"}, "run_times": {"this_property": ["Our DFT code, r²SCAN single point with Bader charges (6 atoms, 972 k-points): 27 s on 4 vCPUs (Intel Xeon)."]}}